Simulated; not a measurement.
{"formula": "BaNiNpS3", "space_group": "Cmcm", "property": "magnetic ordering temperature, exchange couplings and magnons", "method": {"name": "r²SCAN linear response, with a classical Monte Carlo", "program": "The DFT code and UppASD 6.0.2", "known_error": "On insulators it came within a fifth of the measured ordering temperature for 10 of 16 in our first test, but within a quarter for only 3 of 11 in a second, where it gave 0.5 to 5 times the measured one."}, "notes": ["These values belong to the calculated collinear order, which may well not be the real one, and another order would have others.", "The spins are turned slightly, with all the electrons free to relax, and the energy is mapped on E = −Σ J e·e over pairs of unit vectors, so a positive J favours parallel spins.", "The response is on a k-mesh of 400 points, with 132 empty bands and a smearing of 0.1 eV.", "The Curie–Weiss temperature is much rougher than an ordering temperature, and can have the wrong sign where couplings compete.", "For Cr, Mn, Fe and Ni, r²SCAN's couplings are about 1.1 to 1.7 times too strong (judging by Alaei et al., arXiv:2504.15764). Classical spins order too low, which partly hides that in the temperature.", "The remaining notes are on the crystal's structure and ground state.", "A partly filled 5f shell has several states in r²SCAN, and a calculation can end in one that is up to 0.1 eV per atom above the lowest, with another gap and another ranking of the magnetic orders.", "The ground state's moments on neptunium are the spins alone, without the orbital moments that spin–orbit coupling brings. The real moments on neptunium, and their order, may be quite different, or they may vanish.", "r²SCAN puts the filled 5f levels of neptunium too high and the empty ones too low, so the real gap may be much wider than r²SCAN's.", "The ground state's two gaps alone don't show whether spin–orbit coupling has inverted the bands.", "r²SCAN can choose the wrong magnetic order, or give one to a crystal that really has none."], "caution": "The crystal's structure or ground state is in some doubt; see the notes after the results.", "structure": {"cell": {"a": 3.983, "b": 13.446, "c": 10.197}, "sites": [["Ba", "4c", 0, 0.2603, 0.25], ["Ni", "4c", 0, 0.5305, 0.25], ["Np", "4a", 0, 0, 0], ["S", "4c", 0, 0.9402, 0.25], ["S", "8f", 0, 0.3691, 0.5701]], "relaxed_in": "r²SCAN", "starting_structure": "a calculated one from the Alexandria database"}, "values": {"curie_temperature_K": null}, "ground_state": {"method": "r²SCAN", "program": "dft", "energy_above_hull_meV_per_atom": 0, "magnetic_order": "ferrimagnetic", "kind_of_order_is_decided_in_this_method": false}, "notes_on_the_results": {"notes": ["Because of the f moments of Np, none of the figures below is given as a value.", "In this calculation it is an insulator, with a gap of 0.12 eV. That is judged on a k-mesh, between whose points so narrow a gap may close. Its spins are Ni 0.54 and Np 3.29 μB, within atomic spheres. Spin–orbit coupling is left out, and the functional describes the f moments of Np badly, so what follows may be far from the truth.", "The chief couplings in meV, each with the first atom's number of such neighbours and how their spins lie: Ni–Np −22.8 (4 at 3.26 Å, opposed), −0.15 (4 at 7.89 Å, opposed); Ni–Ni −0.8 (2 at 3.98 Å, parallel), +1.3 (4 at 6.52 Å, parallel); Np–Np −5.5 (2 at 3.98 Å, parallel), −1.5 (2 at 5.10 Å, parallel), −2.3 (4 at 6.47 Å, parallel). They are chosen by strength, number and nearness, and the strongest left out is Ni–Ni +1.2 (2 at 5.16 Å, parallel).", "All of one atom's couplings add up to: Ni +97.8, Np +67.6 meV. In such a sum each counts as positive where it favours this order. The model fades them out between 7 and 14 Å, and each sum is of the faded ones, though the chief couplings are given whole. In the model, parallel spins lie 93 meV per spin above this order, with the structure held.", "In the model this order is stable against every small turn, so no spiral, canting or other order lies lower.", "In a classical Monte Carlo (UppASD) it orders at 152 K, against 325 K in mean field. In one direction its order has next to no stiffness, since its layers or chains are hardly coupled or since couplings cancel, and a lone layer or chain of such spins never quite orders. So the Monte Carlo's figure is only an estimate: the temperature at which the order spreads across the finite sample that was simulated, or across one of its layers. Whether and where the real crystal orders would depend on its anisotropy and on quantum fluctuations, which are left out. The Curie–Weiss temperature is −212 K for these classical spins. In a ferrimagnet the Curie–Weiss temperature describes only the susceptibility far above the transition, and says little about the transition itself.", "Magnons, by UppASD's linear spin-wave theory without anisotropy: their band is 398 meV wide, and the stiffness D of ħω = Dq² is 88 meV Å², the geometric mean of three principal values that run from 15 to 310. That is an exchange stiffness A of 0.78 pJ/m. The highest magnons lie above this calculation's gap of about 0.12 eV, though the theory assumes that they lie far below the electrons' own excitations. So their bandwidth may be far too high.", "With the same couplings, quantum spins that all had one S would have mean-field and Curie–Weiss temperatures (S + 1)/S times as large as these classical ones. But the model's moments differ in size, and if the real spins do too, no such factor holds.", "The remaining notes are on the crystal's structure and ground state.", "The magnetic order is undecided, since the lowest states are too close to rank with confidence.", "The gap depends on the order: in r²SCAN and on the same k-points, another state, with opposed spins and no net moment, has a gap that is 0.12 eV wider."]}, "run_times": {"this_property": ["r²SCAN single point (12 atoms, 81 k-points, spin-polarised, light settings): 91 s on 4 vCPUs (Intel Xeon).", "r²SCAN single point with exchange couplings (12 atoms, 400 k-points, spin-polarised): 79 min on 16 vCPUs (Intel Xeon).", "UppASD, classical Heisenberg Monte Carlo temperature scan with the model's ground state and spin waves (4 spins and 322 couplings per cell, supercells of some thousands of spins): 19 s on 16 vCPUs (Intel Xeon).", "Together these used 21 vCPU-hours."]}}